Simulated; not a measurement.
{"fragment": "RhH(CO)4", "formula": "RhC4HO4", "face": "Rh(111)", "about": "Part of a network of reactions for the thermal atomic layer deposition of Rh on itself. The slab was cut from the crystal at rev-vdW-DF2's lattice (a = 3.811 Å), and is 6.6 Å thick, with its lowest 50% of atoms held. In rev-vdW-DF2's tests of this slab with Cl, CO and an adatom, a finer k-mesh than the energies' moved an energy of adsorption by up to 0.01 eV (0.6%), a wider cell (where the site was the same) by 0.04 eV (2.1%), and more held layers by 0.06 eV (3.0%), where the percentages are of those energies' mean size. The clean slab has no moment in rev-vdW-DF2, but r²SCAN+rVV10 has a magnetic state that is 3 meV an atom lower, which isn't used.", "method": "Plane-wave PAW DFT. rev-vdW-DF2 made the structures and vibrations, from starts that learned potentials proposed, and r²SCAN+rVV10, optB88-vdW and RPBE are single points on those structures. optB88-vdW is close kin to rev-vdW-DF2, so their agreement shows little, and RPBE has no dispersion, so it binds large fragments too weakly. A star marks what is adsorbed. Each fragment is alone in its cell on a clean face, where a film that grows is crowded and rough. Energies are electronic, with no zero-point energy unless they say so. The slab is Rh64, with its lowest 32 atoms held, in a cell of 1.01 nm² by 27.5 Å, with a dipole correction. Its k-mesh is 2×2 shifted for structures and 3×3 shifted for energies, which are extrapolated from a Gaussian smearing of 0.2 eV. Each energy had a search for lower electronic states. rev-vdW-DF2's also tested for a magnet, and the other methods have spin only where it found one. Free molecules and solids were relaxed in rev-vdW-DF2 too, in cells and meshes of their own, and each method has one cutoff for them and the slab. Atoms count as bonded within 1.22 times the sum of their covalent radii plus 0.1 Å, and hollows of different stacking aren't told apart. Wavenumbers are with the slab held still, so by the reduced mass the stretch of a bond to one of its atoms is too low, by up to about half where that atom is much the lighter.", "search": "The learned potential PET-MAD relaxed 112 starts, which were made by bringing the free molecule down onto the face, and as that could put its centre on the slab, 72 more that were docked. It then tried 96 changes to the lowest. Another learned potential relaxed 144 more starts. DFT relaxed 5 of the proposed structures.", "known_errors": ["Against 9 binding energies of H, O and small molecules on Ru, Rh and Ir, derived from measurements, the mean absolute error was 0.33 eV (29% of the mean size) in rev-vdW-DF2, 0.49 (43%) in r²SCAN+rVV10, 0.33 (29%) in optB88-vdW and 0.29 (25%) in RPBE. In rev-vdW-DF2, all of them were too strong. RPBE's error is mostly that of NH₃ and two alkanes, which it binds too weakly or not at all. In rev-vdW-DF2, 7 differences between them of over 0.2 eV (0.61 on average) were 25% off, and 100% had the right sign. So rev-vdW-DF2 missed our pass mark (0.2 eV and 25%, with differences under 50% off and 85% right in sign). Trends between faces are barely tested. No measured case had a halogen, a precursor or a large ligand, or was on Mo or a compound.", "In all 26 whole reactions that were checked against tabulated enthalpies (of metal halides, carbonyls and RuO₄), all four methods put the way from the gaseous precursor to the film too far uphill, by a mean 1.6 to 1.9 eV a molecule (47% to 57% of the mean size). Their spread doesn't show this error, and how it's shared among the steps is unknown.", "A random 75 early fragments were searched again, about three times as hard and from another seed. In rev-vdW-DF2 that found a state over 0.1 eV lower (3% of a mean formation energy) in 6 of them, by at most 0.8 eV. The larger ones among them had had about 50 to 65 starts on PET-MAD, where later ones have 112."], "first_starts_that_became_something_else_on_PET-MAD": {"Rh(CO)3* + CO* + H*": 36, "Rh(CO)4* + H*": 25, "RhH(CO)3* + CO*": 23, "RhH(CO)2* + 2 CO*": 3}, "adsorption_energy_eV": {"reaction": "RhH(CO)4(g) → RhH(CO)4*", "rev-vdW-DF2": -3.74, "r²SCAN+rVV10": -4.4, "optB88-vdW": -3.64, "RPBE": -2.0, "range": "2.40 eV, 70% of their mean size (0.76 eV without RPBE)", "signs": "agree"}, "formation_energy_eV": {"reaction": "Rh(solid) + 4 CH4(g) + 4 H2O(g) → RhH(CO)4* + 11.5 H2(g)", "rev-vdW-DF2": 4.98, "r²SCAN+rVV10": 5.43, "optB88-vdW": 4.73, "RPBE": 6.67, "range": "1.94 eV, 36% of their mean size (0.70 eV without RPBE)", "signs": "agree"}, "desorption": {"about": "Whole, by detailed balance with an ideal gas, assuming that every collision sticks with no barrier, on 15 sites a nm². It may react sooner. The adsorbate's atoms vibrate harmonically on a rigid slab, with imaginary modes and those under 50 cm⁻¹ raised to that, which understates the entropy of what is loosely bound.", "°C": [200, 300, 400], "rev-vdW-DF2_zero_point_change_on_adsorbing_eV": -0.05, "free_energy_of_adsorption_at_10_Pa_eV": {"rev-vdW-DF2": [-2.35, -2.05, -1.76], "r²SCAN+rVV10": [-3.01, -2.71, -2.42], "optB88-vdW": [-2.24, -1.95, -1.66], "RPBE": [-0.61, -0.31, -0.02]}, "log10_rate_constant_per_s": {"rev-vdW-DF2": [-21.3, -14.3, -9.5], "r²SCAN+rVV10": [-28.3, -20.1, -14.5], "optB88-vdW": [-20.1, -13.4, -8.7], "RPBE": [-2.7, 1.0, 3.5], "range": [25.6, 21.1, 18.0], "range_without_RPBE": [8.2, 6.7, 5.8]}}, "in_rev-vdW-DF2": {"bonded": "Rh to 3 Rh; C to 1 Rh (×3); H to 3 Rh", "bonds_to_the_slab_Å": {"Rh1–Rh(s)": [2.7, 2.7, 2.79], "C2–Rh(s)": [2.02], "C6–Rh(s)": [1.98], "C8–Rh(s)": [2.02], "H10–Rh(s)": [1.78, 1.87, 1.89]}, "own_bonds_Å": {"Rh1–C2": 2.09, "C2–O3": 1.18, "Rh1–C4": 1.89, "C4–O5": 1.15, "Rh1–C6": 2.03, "C6–O7": 1.18, "Rh1–C8": 2.09, "C8–O9": 1.18}, "bader_charge_e": -0.54, "bader_charges_e": {"Rh1": 0.43, "C2": 0.83, "O3": -1.08, "C4": 1.0, "O5": -1.09, "C6": 0.86, "O7": -1.08, "C8": 0.83, "O9": -1.08}, "work_function_eV": {"clean": 5.43, "with_it": 5.91}, "d_band_centre_of_the_bonded_atoms_when_clean_eV": -1.77, "largest_move_of_a_slab_atom_Å": 0.23, "wavenumbers_cm-1": "41 46 53 61 67 74 84 145 175 185 223 280 291 342 352 361 364 372 415 430 454 498 505 717 772 1129 1787 1802 1820 2039", "poses_and_their_eV_above_it_on_the_structures_mesh": [["Rh to 3 Rh; C to 1 Rh (×3); H to 3 Rh", 0.0], ["Rh to 3 Rh; C to 1 Rh (×3); H to 3 Rh", 0.26]], "structure_Å": "Rh1 0.00 0.00 2.35; C2 -2.04 -0.36 2.10; O3 -3.01 -0.44 2.76; C4 0.01 -0.05 4.24; O5 0.02 -0.05 5.39; C6 -0.01 2.02 2.11; O7 -0.02 2.91 2.87; C8 2.04 -0.36 2.09; O9 3.01 -0.44 2.74; H10 -0.02 -1.60 0.98; Rh(s) -1.47 -0.71 0.19; Rh(s) -0.01 1.71 0.15; Rh(s) 1.45 -0.72 0.19; Rh(s) 0.00 -3.10 0.01"}, "doubts": ["Some of these results are doubtful; see the notes after them."], "notes_on_the_results": {"doubts": ["It is 0.26 eV higher in rev-vdW-DF2 in the lowest pose found with no bond past the usual limit.", "In DFT 3 of its 5 starts didn't stay whole, and the lowest of those became RhH(CO)3* + CO*, so this minimum may be a high and short-lived one, whose energy is no guide to how strongly the face binds it."]}, "run_times": ["a search for a fragment's poses with the learned potential PET-MAD (74 atoms): 1,387 s on 16 vCPUs (AMD EPYC).", "relaxations with a learned potential, and not DFT (74 atoms): 58 s on one shared H100.", "rev-vdW-DF2 relaxation of a slab, 6 runs (64 to 74 atoms): 27 to 2,297 s each on 16 vCPUs (AMD EPYC, Intel Xeon).", "rev-vdW-DF2 single point on a slab, with a search for lower electronic states, 3 runs (64 to 74 atoms): 22 to 321 s each on 16 vCPUs (AMD EPYC).", "r²SCAN+rVV10 single point on a slab, with a search for lower electronic states, 2 runs (64 to 74 atoms): 122 to 175 s each on 16 vCPUs (AMD EPYC).", "optB88-vdW single point on a slab, with a search for lower electronic states, 2 runs (64 to 74 atoms): 34 to 171 s each on 16 vCPUs (AMD EPYC, Intel Xeon).", "RPBE single point on a slab, with a search for lower electronic states, 2 runs (64 to 74 atoms): 29 to 136 s each on 16 vCPUs (AMD EPYC, Intel Xeon).", "rev-vdW-DF2 force constants of an adsorbate by finite differences in the DFT code, 2 runs (74 atoms): 475 to 675 s each on 16 vCPUs (AMD EPYC, Intel Xeon)."]}